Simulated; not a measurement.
{"formula": "Li2RuF6", "space_group": "P4_2/mnm", "property": "quasiparticle band gap", "method": {"name": "G₀W₀ from r²SCAN, without phonons or spin–orbit coupling", "program": "VASP 6.6.1", "known_error": "We have no test on such magnets, and in our tests on 16 magnetic insulators of 3d metals, G₀W₀ from r²SCAN missed the measured gap, mostly an optical one, by 0.35 eV on average and by 1.1 at worst, and was usually too narrow."}, "notes": ["Whether the gap is direct is judged in the zone of the magnetic cell, which is twice as large as the crystal's primitive cell and folds its bands.", "Spin–orbit coupling on Ru could move the gap by tenths of an eV or more, either way.", "Excitations within a partly filled d shell can absorb light far below this gap.", "VASP gives the quasiparticle levels, in the ground state's magnetic order, and our own scripts extrapolate them in k-points and basis and interpolate them between k-points.", "The remaining notes are on the crystal's structure and ground state.", "r²SCAN can choose the wrong magnetic order, or give one to a crystal that really has none."], "caution": "Some of these results are doubtful; see the notes after them.", "values": {"band_gap_eV": 3.96, "gap_type": "indirect, but nearly direct", "least_direct_gap_eV": 4.0, "numerical_error_eV": 0.18, "band_gap_with_spin_orbit_eV": null, "band_gap_in_r²SCAN_eV": 0.78, "quasiparticle_weight_at_valence_top": 0.78, "quasiparticle_weight_at_conduction_bottom": 0.77}, "structure": {"cell": {"a": 4.601, "c": 9.136}, "sites": [["Li", "4e", 0, 0, 0.3317], ["Ru", "2a", 0, 0, 0], ["F", "4f", 0.2907, 0.2907, 0], ["F", "8j", 0.3039, 0.3039, 0.3392]], "relaxed_in": "r²SCAN", "starting_structure": "a calculated one from the Materials Project"}, "ground_state": {"method": "r²SCAN", "program": "our DFT code", "energy_above_hull_meV_per_atom": 0, "band_gap_eV": 0.78, "magnetic_order": "antiferromagnetic"}, "notes_on_the_results": {"notes": ["Other k-points, in another valley or along a flat band, lie so near an edge in energy that whether the gap is direct is too close to tell.", "By their charge within the atoms' spheres, the states at the top are 70% Ru d and 20% F p, and those at the bottom 72% Ru d and 17% F p. In these runs r²SCAN's own gap is 0.78 eV. The electrons' permittivity ε∞, in the RPA on r²SCAN's orbitals, is 2.5 on the finest mesh. The quasiparticles' weights Z are 0.78 at the top and 0.77 at the bottom.", "Convergence: meshes of 2 and 8 k-points, with the screening and the empty bands cut off at 100 eV, put the two edge states 3.84 eV apart. Extrapolating the mesh changes that by 0.00 eV, and extrapolating the basis by +0.12 eV. These steps are numerical, and only their sum is G₀W₀'s gap. The basis's effect was found on a coarse mesh, in the chemical cell with parallel spins, with cutoffs of up to 400 eV, and carried to these states by a fit on their orbitals. The gap's numerical error is about ±0.18 eV, mostly from the basis.", "With spin–orbit coupling and the spins along c, the gap is 3.95 eV. The shifts are those of like states in self-consistent r²SCAN+U, at the edges' k-points and others near them in energy. That run has a U of 4 eV, starts from the collinear filling of the d orbitals, and tries no other. These values with the coupling are unsure, since on Ru the coupling may be strong enough to reorder a shell or to bring another level to the gap, which such shifts would miss.", "The remaining notes are on the crystal's structure and ground state.", "The ground state leaves out spin–orbit coupling, which is strong on Ru, and can change or remove the moments, and with them the order and any gap."]}, "run_times": {"this_property": ["VASP, G₀W₀@r²SCAN quasiparticle energies with their ground state, 2 runs (2 k-points, 100 eV screening cutoff, spin-polarised): 2.3 min (18 atoms, 496 bands) and 19 min (36 atoms, 1,008 bands) on 16 vCPUs (AMD EPYC).", "VASP, G₀W₀@r²SCAN quasiparticle energies with their ground state, 3 runs (spin-polarised): from 21 min (18 atoms, 2 k-points, 1,920 bands, 260 eV screening cutoff) to 1.7 h (36 atoms, 2×2×2 k-mesh, 992 bands, 100 eV screening cutoff) on 32 vCPUs, summing to 3.7 h.", "VASP, r²SCAN+U band energies with and without spin–orbit coupling, including ground states in r²SCAN and r²SCAN+U (36 atoms, 1 k-point, spin-polarised): 36 min on 16 vCPUs (Intel Xeon).", "Together these used 134 vCPU-hours."]}}